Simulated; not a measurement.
{"formula": "Hg2CdZnS4", "space_group": "I-42m", "property": "self-trapping of a carrier as a small polaron", "of": {"carrier": "electron"}, "method": {"name": "r²SCAN supercell at one k-point, searched from several distortions in PBEsol, with the carrier's self-interaction avoided by taking its energy from an orbital of the distorted, neutral cell and its forces from a run with a twentieth of it", "program": "VASP 6.6.1, with our DFT code for the permittivities", "known_error": "In 34 cases in oxides and halides, of which only three were free holes, it agreed with measurement on whether a carrier traps itself."}, "notes": ["A starting distortion around a single atom was calculated for Hg, and for no other element.", "The values leave out spin–orbit coupling."], "caution": "The crystal's structure or ground state is in some doubt; see the notes after the results.", "values": {"trapping_energy_eV": 0.0}, "structure": {"cell": {"a": 5.783, "c": 11.514}, "sites": [["Hg", "4d", 0, 0.5, 0.25], ["Cd", "2a", 0, 0, 0], ["Zn", "2b", 0, 0, 0.5], ["S", "8i", 0.2349, 0.2349, 0.3835]], "relaxed_in": "r²SCAN", "starting_structure": "a calculated one from the Alexandria database"}, "ground_state": {"method": "r²SCAN", "program": "our DFT code", "energy_above_hull_meV_per_atom": 24, "magnetic_order": "none"}, "repeats": [{"of": "the study of self-trapping", "report": ["Self-trapping wasn't repeated, since no localised state was found."]}], "notes_on_the_results": {"notes": ["The supercell has 48 atoms, and its images lie 10.8 Å apart. In that cell, at one mean-value k-point, away from Γ, VASP relaxed two starting distortions with PBEsol, in which none bound the electron, and then the likeliest of them with r²SCAN. In r²SCAN, at that k-point, the undistorted cell's lowest empty orbital is 55% on S, 31% on Hg, 7% on Zn and 7% on Cd, counting only what lies within spheres about the atoms, which would miss much of it if it is s-like.", "No self-trapped electron was found. From the likeliest starting structure it spread too far to count as localised in both functionals, even when the forces that it exerts on the atoms were artificially increased. So the trapping energy is given as 0. A large polaron, wider than the cell, isn't ruled out.", "The remaining notes are on the crystal's structure and ground state.", "Without spin–orbit coupling, a narrow gap in r²SCAN of a compound of Sb, Te, Hg or Tl can be too wide as well as too narrow."]}, "run_times": {"this_property": ["Our DFT code, r²SCAN DFPT Γ-point phonons, permittivity and Born charges with their ground state (8 atoms, 200 k-points, further k-points of its own for the field's response): 52 s on 16 vCPUs (AMD EPYC).", "pydefect, finite-size charge corrections: 3 s on 4 vCPUs (AMD EPYC)."]}}